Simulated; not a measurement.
{"formula": "Ga3O3(PO4)", "space_group": "R3m", "property": "self-trapping of a carrier as a small polaron", "of": {"carrier": "electron"}, "method": {"name": "r²SCAN supercell at one k-point, searched from several distortions in PBEsol, with the carrier's self-interaction avoided by taking its energy from an orbital of the distorted, neutral cell and its forces from a run with a twentieth of it", "program": "VASP 6.6.1, with our DFT code for the permittivities", "known_error": "In 34 cases in oxides and halides, of which only three were free holes, it agreed with measurement on whether a carrier traps itself."}, "notes": ["A starting distortion around a single atom was calculated for Ga, and for no other element.", "Only a few of the crystal's bonds and sites were distorted, so a trap elsewhere isn't ruled out.", "The remaining notes are on the crystal's structure and ground state.", "The gap in r²SCAN is typically 20 to 30% too narrow, by our tests."], "structure": {"cell": {"a": 7.904, "c": 6.739}, "sites": [["Ga", "9b", 0.1299, 0.8701, 0], ["P", "3a", 0, 0, 0.5894], ["O", "3a", 0, 0, 0.8238], ["O", "9b", 0.207, 0.793, 0.772], ["O", "9b", 0.2265, 0.7735, 0.1965]], "relaxed_in": "r²SCAN", "starting_structure": "a measured one from the Crystallography Open Database"}, "values": {"trapping_energy_eV": 0.0}, "ground_state": {"method": "r²SCAN", "program": "our DFT code", "energy_above_hull_meV_per_atom": 0, "magnetic_order": "none"}, "notes_on_the_results": {"notes": ["The supercell has 88 atoms, and its images lie 10.2 Å apart. In that cell, at one mean-value k-point, away from Γ, VASP relaxed two starting distortions with PBEsol, in which none bound the electron, and then the likeliest of them with r²SCAN. In r²SCAN, at that k-point, the undistorted cell's lowest empty orbital is 51% on Ga and 46% on O, counting only what lies within spheres about the atoms, which would miss much of it if it is s-like.", "No self-trapped electron was found. From the likeliest starting structure it spread too far to count as localised in both functionals, even when the forces that it exerts on the atoms were artificially increased. So the trapping energy is given as 0. A large polaron, wider than the cell, isn't ruled out."]}, "run_times": {"this_property": ["Our DFT code, r²SCAN single point (11 atoms, 100 k-points): 9 s on 4 vCPUs (AMD EPYC).", "Our DFT code, r²SCAN DFPT Γ-point phonons, permittivity and Born charges with their ground state (11 atoms, 100 k-points, further k-points of its own for the field's response): 19 s on 16 vCPUs (AMD EPYC).", "pydefect, finite-size charge corrections, 2 runs: 3 s each on 4 vCPUs (AMD EPYC)."]}}